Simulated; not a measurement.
{"material": "amorphous SiO₂/largely crystalline HfO₂ with an oxide layer of 75% Ce and 25% Dy", "family": "dipole layers between amorphous silica and largely crystalline hafnia", "design": {"dopant": "Ce", "codopant": "Dy", "share": 25}, "added_cations_1e14_per_cm2": {"Ce": 5.44, "Dy": 1.81}, "method": "Learned potentials made this structure. NEP89 quenched the two films, and PET-MAD relaxed them, and then, with every mass set to 25 u, melted the middle of the stack at 5000 K, held it at 3200 K for 4.5 ps, cooled it to 1400 K in 9 ps and then to 100 K, and relaxed it. r²SCAN in our DFT code at 500 eV (PAW, Γ point, dipole correction) then relaxed it for up to 12 steps, towards 0.12 eV/Å. Atoms tagged 0 stayed where the potentials put them, and those tagged 2 moved as one body. The undoped stacks' and crystalline oxides' values were calculated beforehand in our DFT code, with the same PAW files. A threshold shift is the vacuum step of a blank, which is the same stack with a layer of HfO₂, less this stack's. The learned potential is poor for open 4f shells, so it melted Y in place of Dy, and only the DFT relaxation tells the two apart. There Dy is trivalent, with its 4f electrons held in the core, so their levels are left out of the gap.", "check_against_measurements": "This method missed its check: for six elements, differences between mean shifts were 0.32 V off, where 0.25 was allowed and predicting no change gives 0.44. That supports a large change's direction, and not its size. The other quantities are unchecked. No measured shift was compared for Ce. Measured with Dy alone, in other stacks: about −0.25 V from a 1 nm cap, of which an unknown share reached the interface (Van Elshocht et al., Journal of Vacuum Science and Technology B 27, 209, 2009).", "limits": "There is no silicon channel, gate metal or fixed charge, and the layer was put at the interface by hand. The potentials have no explicit long-range electrostatics. PET-MAD's energies favour large dipoles more than r²SCAN's do, so it probably exaggerates differences between layers. The slab's free faces can set its gap. The melt's height is fixed by an assumed volume for each oxide, which the added thickness mostly repeats.", "note": "This is one small glass. Its step scatters from glass to glass by 0.6 to 1.2 V, depending on the layer, so only the mean of many is a prediction. A state's shares are as our DFT code divides it among the atoms, and another division would give other shares.", "caution": "Some of these results are doubtful; see the notes after them.", "zero_of_the_shifts": "The blank only adds HfO₂ to HfO₂, which should shift nothing, yet its vacuum step lies 0.26 ± 0.05 V from that of the stack with no layer, for an unknown cause. So the zero of these shifts is unsure by about that much, and those from the blank were mostly more negative than the measured ones.", "threshold_shift_of_all_cells_V": {"mean": -0.391, "standard_error": 0.057, "cells": 126, "mean_from_the_stack_with_no_layer": -0.13}, "r2SCAN": {"vacuum_step_hafnia_less_silica_eV": -1.688, "slab_gap_eV": 1.433, "highest_filled_state_shares": {"O": 0.95, "Si": 0.0, "Hf": 0.05, "Dy": 0.0, "Ce": 0.0}, "lowest_empty_state_shares": {"O": 0.03, "Si": 0.0, "Hf": 0.0, "Dy": 0.0, "Ce": 0.96}, "threshold_shift_V": 0.712, "largest_force_left_eV_per_angstrom": 0.684, "dopants": {"Ce": {"effective_coordination_number": 4.87, "oxygen_bond_angstrom": 2.215, "share_of_its_oxygens_on_Si": 0.4, "share_of_its_oxygens_on_Hf": 0.56}, "Dy": {"effective_coordination_number": 5.15, "oxygen_bond_angstrom": 2.242, "share_of_its_oxygens_on_Si": 0.6, "share_of_its_oxygens_on_Hf": 0.5}}, "Si_O_Si_bridges": 41, "oxygens_on_one_Si": 14, "O_O_bonds": 0}, "structure_from_the_learned_potentials": {"cell_angstrom": [10.5, 10.5, 30.0], "elements": "O O O O O O Si O Si Si Si O O O O O Si Si Si O O O O O O Si Si Si O O O Si O O O O Si O O O O Si O O O O Si Si O O Si Si O O Si O O O O O Si Si Si Si O O O Si O O O Si O O Hf O O Hf O Hf O O O Hf O Hf O O O O Hf O Hf Hf Hf Hf O O O O O O Hf O O O Hf O Hf O O O O Hf O O Hf Hf O O O Hf O O Hf O Hf O O O Hf Hf O O O Hf Hf O O O O Hf O O Dy O O O O Ce O O Ce Ce Ce Dy O O O O O O O Ce Ce O O", "tags": "10111001101101000101001001100010000101111001000010001111001111100101010121112212222122111221211121121122211112112222121221122112211122122111222111111111111111111111111", "positions_angstrom": [[8.05, 2.748, 10.12], [5.072, 6.774, 6.757], [5.3, 6.593, 10.298], [4.614, 3.974, 10.574], [9.805, 6.837, 12.328], [7.881, 7.636, 6.42], [1.552, 8.604, 6.762], [7.366, 8.087, 11.079], [4.169, 5.468, 10.09], [4.148, 9.952, 6.595], [5.458, 0.812, 13.105], [8.714, 4.803, 20.8], [2.979, 3.093, 6.664], [8.841, 1.041, 16.275], [3.766, 5.393, 8.487], [9.77, 1.144, 8.852], [4.413, 2.364, 6.896], [7.666, 9.65, 11.47], [8.202, 1.289, 9.256], [3.199, 5.997, 11.302], [1.189, 4.68, 8.246], [5.832, 3.13, 6.588], [8.496, 4.493, 12.195], [2.469, 7.542, 7.627], [9.342, 5.638, 5.699], [1.287, 5.543, 14.746], [2.804, 10.424, 11.989], [9.357, 4.074, 6.146], [6.7, 7.83, 8.612], [0.802, 9.751, 7.626], [1.016, 6.756, 10.021], [0.252, 5.694, 9.107], [4.373, 0.968, 6.048], [9.897, 6.681, 8.107], [2.63, 5.498, 6.164], [7.577, 5.566, 9.99], [3.447, 0.871, 9.049], [2.949, 2.89, 12.456], [0.565, 9.814, 10.16], [4.63, 4.735, 13.092], [4.661, 7.262, 13.484], [7.42, 2.819, 6.868], [1.883, 1.278, 8.866], [8.021, 4.246, 16.253], [0.444, 3.66, 6.058], [4.423, 2.023, 8.484], [1.805, 4.212, 6.789], [0.62, 0.262, 8.865], [9.274, 10.389, 18.869], [3.784, 10.035, 8.188], [9.432, 7.019, 6.567], [6.34, 7.835, 7.034], [2.688, 8.829, 11.828], [9.94, 4.635, 10.015], [6.809, 6.998, 9.994], [1.934, 4.158, 15.323], [8.34, 2.939, 5.46], [7.462, 1.465, 7.801], [8.066, 9.157, 15.157], [3.533, 0.566, 10.649], [9.06, 5.692, 13.16], [8.465, 4.294, 10.548], [4.85, 0.704, 16.016], [3.541, 6.37, 7.212], [8.438, 3.956, 7.544], [7.62, 0.07, 10.119], [2.795, 9.296, 5.89], [4.408, 3.428, 12.114], [5.598, 9.187, 6.47], [5.839, 0.841, 14.68], [0.24, 7.899, 6.023], [3.722, 6.079, 12.863], [7.763, 3.055, 22.522], [0.858, 9.92, 15.485], [10.306, 4.966, 19.176], [8.996, 2.864, 18.656], [7.762, 10.056, 22.523], [3.924, 1.302, 23.019], [10.235, 5.151, 14.248], [1.258, 6.551, 24.114], [7.806, 1.304, 24.48], [10.29, 6.553, 22.721], [10.29, 3.052, 22.723], [7.878, 2.875, 20.36], [2.553, 4.801, 24.491], [1.259, 3.051, 24.115], [8.937, 8.251, 20.859], [1.455, 10.038, 18.741], [3.366, 2.438, 18.714], [7.806, 4.803, 24.478], [6.513, 3.05, 24.109], [0.504, 3.359, 20.155], [9.176, 4.802, 23.007], [2.628, 3.578, 17.206], [2.474, 3.1, 20.437], [7.848, 9.936, 20.322], [0.112, 1.301, 24.535], [3.13, 7.428, 18.338], [3.912, 0.294, 13.16], [5.366, 1.3, 24.54], [3.882, 1.403, 20.915], [7.973, 6.372, 14.175], [1.259, 10.05, 24.115], [0.112, 4.802, 24.537], [2.512, 6.555, 22.533], [6.214, 3.379, 19.318], [5.158, 1.538, 19.125], [0.834, 2.281, 17.472], [9.636, 2.902, 16.392], [10.289, 10.051, 22.724], [9.781, 8.257, 17.206], [0.712, 6.526, 19.989], [5.037, 10.051, 22.728], [6.513, 6.55, 24.108], [2.553, 1.304, 24.492], [5.366, 8.3, 24.54], [2.638, 6.48, 20.134], [9.176, 1.302, 23.007], [6.673, 1.124, 20.379], [2.511, 3.056, 22.532], [7.764, 6.555, 22.522], [7.647, 6.727, 20.378], [4.729, 9.551, 16.211], [2.554, 8.304, 24.489], [3.925, 8.301, 23.018], [3.469, 1.598, 15.856], [8.467, 9.788, 17.084], [5.366, 4.801, 24.54], [7.805, 8.303, 24.477], [9.122, 1.303, 20.898], [2.738, 10.174, 20.334], [0.074, 1.385, 19.213], [0.112, 8.3, 24.537], [5.037, 3.051, 22.728], [2.106, 4.721, 18.768], [6.513, 10.05, 24.109], [9.177, 8.301, 23.007], [2.257, 6.126, 13.599], [5.95, 6.223, 19.249], [3.418, 8.277, 20.844], [5.037, 6.55, 22.726], [3.924, 4.801, 23.019], [2.511, 10.057, 22.533], [1.431, 1.203, 20.649], [2.088, 2.009, 14.155], [4.396, 4.444, 16.912], [10.385, 4.779, 17.155], [0.999, 6.766, 15.777], [6.445, 8.407, 20.428], [6.232, 8.074, 14.664], [6.966, 9.594, 18.324], [5.689, 1.402, 17.22], [5.2, 8.244, 18.44], [6.29, 4.795, 17.564], [9.084, 6.36, 16.294], [9.763, 0.186, 14.192], [10.406, 2.249, 14.628], [1.406, 0.422, 12.706], [8.552, 6.096, 18.594], [6.482, 7.044, 16.562], [5.543, 2.265, 12.404], [4.29, 10.181, 19.026], [3.542, 4.802, 20.917], [0.682, 8.204, 11.488], [1.523, 8.724, 16.956], [6.427, 10.162, 12.452], [9.039, 9.768, 12.293]]}, "structure_after_r2SCAN": {"cell_angstrom": [10.5, 10.5, 30.0], "elements": "O O O O O O Si O Si Si Si O O O O O Si Si Si O O O O O O Si Si Si O O O Si O O O O Si O O O O Si O O O O Si Si O O Si Si O O Si O O O O O Si Si Si Si O O O Si O O O Si O O Hf O O Hf O Hf O O O Hf O Hf O O O O Hf O Hf Hf Hf Hf O O O O O O Hf O O O Hf O Hf O O O O Hf O O Hf Hf O O O Hf O O Hf O Hf O O O Hf Hf O O O Hf Hf O O O O Hf O O Dy O O O O Ce O O Ce Ce Ce Dy O O O O O O O Ce Ce O O", "tags": "10111001101101000101001001100010000101111001000010001111001111100101010121112212222122111221211121121122211112112222121221122112211122122111222111111111111111111111111", "positions_angstrom": [[8.026, 2.728, 10.094], [5.072, 6.774, 6.757], [5.245, 6.608, 10.321], [4.654, 3.94, 10.477], [9.926, 6.731, 12.48], [7.881, 7.636, 6.42], [1.552, 8.604, 6.762], [7.367, 8.012, 11.081], [4.158, 5.436, 10.08], [4.148, 9.952, 6.595], [5.578, 0.788, 12.956], [8.885, 4.0, 20.688], [2.979, 3.093, 6.664], [8.948, 0.369, 16.274], [3.766, 5.393, 8.487], [9.77, 1.144, 8.852], [4.413, 2.364, 6.896], [7.754, 9.573, 11.417], [8.202, 1.289, 9.256], [3.158, 5.815, 11.332], [1.189, 4.68, 8.246], [5.832, 3.13, 6.588], [8.515, 4.408, 12.129], [2.469, 7.542, 7.627], [9.342, 5.638, 5.699], [1.325, 5.023, 14.757], [2.99, 10.186, 11.894], [9.357, 4.074, 6.146], [6.7, 7.83, 8.612], [0.802, 9.751, 7.626], [1.012, 6.725, 10.048], [0.252, 5.694, 9.107], [4.373, 0.968, 6.048], [9.897, 6.681, 8.107], [2.63, 5.498, 6.164], [7.508, 5.523, 9.963], [3.447, 0.871, 9.049], [3.006, 2.73, 12.336], [0.595, 9.776, 10.131], [4.7, 4.533, 13.028], [4.593, 7.06, 13.474], [7.42, 2.819, 6.868], [1.883, 1.278, 8.866], [8.07, 3.585, 16.189], [0.444, 3.66, 6.058], [4.423, 2.023, 8.484], [1.805, 4.212, 6.789], [0.62, 0.262, 8.865], [9.237, 9.642, 18.677], [3.784, 10.035, 8.188], [9.432, 7.019, 6.567], [6.34, 7.835, 7.034], [2.878, 8.616, 11.634], [9.904, 4.638, 9.972], [6.763, 6.964, 9.975], [1.988, 3.628, 15.274], [8.34, 2.939, 5.46], [7.462, 1.465, 7.801], [8.06, 8.916, 14.873], [3.606, 0.489, 10.612], [9.185, 5.486, 13.142], [8.436, 4.27, 10.49], [5.087, 0.569, 15.776], [3.541, 6.37, 7.212], [8.438, 3.956, 7.544], [7.666, 0.024, 10.098], [2.795, 9.296, 5.89], [4.452, 3.295, 11.963], [5.598, 9.187, 6.47], [5.924, 1.175, 14.491], [0.24, 7.899, 6.023], [3.712, 5.827, 12.876], [7.938, 2.217, 22.398], [0.98, 9.202, 15.321], [10.49, 4.17, 19.097], [9.089, 2.114, 18.569], [7.938, 9.218, 22.399], [4.099, 0.463, 22.895], [10.31, 4.728, 14.142], [1.434, 5.712, 23.99], [7.982, 0.465, 24.355], [10.466, 5.714, 22.596], [10.465, 2.214, 22.598], [8.015, 2.071, 20.304], [2.729, 3.963, 24.366], [1.434, 2.212, 23.991], [9.061, 7.456, 20.734], [1.388, 9.207, 18.721], [3.641, 1.718, 18.576], [7.981, 3.964, 24.353], [6.689, 2.212, 23.985], [0.662, 2.526, 20.036], [9.352, 3.963, 22.883], [2.731, 2.807, 17.098], [2.654, 2.261, 20.295], [7.972, 9.189, 20.23], [0.288, 0.463, 24.411], [3.275, 6.64, 18.226], [4.073, 0.142, 13.07], [5.542, 0.462, 24.416], [4.042, 0.505, 20.751], [8.062, 6.015, 14.23], [1.435, 9.212, 23.991], [0.287, 3.964, 24.412], [2.688, 5.716, 22.409], [6.295, 2.548, 19.386], [5.374, 0.529, 19.009], [0.96, 1.546, 17.398], [9.712, 2.246, 16.369], [10.464, 9.212, 22.6], [9.624, 7.718, 16.938], [0.877, 5.753, 19.908], [5.212, 9.212, 22.603], [6.688, 5.711, 23.984], [2.729, 0.466, 24.368], [5.541, 7.461, 24.416], [2.797, 5.641, 20.019], [9.352, 0.463, 22.883], [6.791, 0.357, 20.434], [2.687, 2.217, 22.408], [7.939, 5.716, 22.398], [7.8, 5.914, 20.262], [5.245, 9.439, 15.696], [2.729, 7.465, 24.365], [4.101, 7.462, 22.894], [3.562, 1.228, 15.733], [8.207, 9.178, 16.945], [5.541, 3.962, 24.416], [7.981, 7.464, 24.353], [9.285, 0.475, 20.772], [2.82, 9.334, 20.218], [0.174, 0.578, 19.104], [0.287, 7.461, 24.413], [5.212, 2.212, 22.603], [2.217, 3.927, 18.69], [6.689, 9.211, 23.985], [9.352, 7.462, 22.883], [2.325, 5.752, 13.725], [6.12, 5.395, 19.055], [3.644, 7.448, 20.699], [5.213, 5.712, 22.602], [4.099, 3.962, 22.895], [2.687, 9.219, 22.409], [1.586, 0.402, 20.501], [2.188, 1.697, 13.97], [4.42, 3.902, 16.78], [10.464, 4.055, 17.087], [0.989, 6.114, 15.918], [6.62, 7.614, 20.199], [6.343, 7.749, 14.486], [6.733, 9.372, 18.349], [5.822, 1.225, 17.08], [5.303, 7.41, 18.4], [6.274, 3.652, 17.532], [9.018, 5.697, 16.327], [9.865, -0.318, 14.209], [10.51, 1.724, 14.619], [1.566, 0.066, 12.632], [8.762, 5.394, 18.54], [6.846, 7.056, 16.607], [5.606, 2.14, 12.096], [4.174, 9.379, 18.729], [3.721, 3.965, 20.791], [0.745, 8.195, 11.491], [1.417, 8.048, 16.888], [6.571, 10.095, 12.456], [9.152, 9.62, 12.192]]}, "notes_on_the_results": {"known_limit": "Where our DFT code holds a lanthanide's 4f shell in the core, it uses pslibrary's PAW files with an added f projector. That projector was set by agreement with VASP, so a repeat in VASP isn't wholly independent. "}, "run_times": ["melt and quench of 2 cells with the learned potential PET-MAD, 64 runs (167 atoms): 2,269 to 6,037 s each on 4 vCPUs (AMD EPYC, Intel Xeon).", "r²SCAN relaxation in our DFT code, 127 runs (167 atoms): 453 to 4,989 s each on 16 vCPUs (AMD EPYC, Intel Xeon).", "HSE06 single point in our DFT code, 4 runs (167 atoms): 740 to 1,771 s each on 16 vCPUs (Intel Xeon).", "r²SCAN relaxation in our DFT code, with no result as it passed its time limit: 21,604 s on 16 vCPUs (Intel Xeon)."]}